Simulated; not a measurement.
{"formula": "NbZn3", "space_group": "Pm-3m", "property": "phonon-limited electrical resistivity", "method": {"name": "Harmonic phonons and their coupling to the electrons by linear response in r²SCAN, without spin–orbit coupling, and then the Boltzmann equation, whose result our own script scales to the converged plasma energy", "program": "dft", "known_error": "In our tests it gave 0.35 to 1.6 times the measured resistivities of 37 compounds, and typically 0.85 times."}, "notes": ["The mesh of phonons stands for a supercell 12 Å wide. The electrons' smearing of 0.4 eV, with which the phonons were calculated, can hide a weak charge-density wave. For the sums over the Fermi surface, the phonons and their coupling were interpolated onto a much denser mesh.", "The wire is a square one along an edge of the cubic cell, whose walls scatter every electron diffusely. Wires in other directions may differ: in our two tests on cubic metals, they gave up to 7% more in NiAl, and about twice as much in ReO₃.", "In our tests on 20 superconductors, λ in r²SCAN was typically 1.5 times the value inferred from experiment."], "caution": "Some of these results are doubtful; see the notes after them.", "values": {"resistivity_300K_microohm_cm": 12, "resistivity_rise_300K_percent_per_K": 0.37, "resistivity_77K_microohm_cm": 1.6, "resistivity_of_8nm_wire_along_best_of_three_axes_300K_microohm_cm": 32, "current_weighted_mean_free_path_300K_nm": 14, "drude_lifetime_300K_fs": 20, "electronic_thermal_conductivity_by_wiedemann_franz_300K_W_per_m_K": 62, "plasma_energy_eV": 4.6, "root_mean_square_fermi_speed_1e6_m_per_s": 0.61, "states_of_both_spins_at_fermi_level_per_eV_per_atom": 0.32, "electron_phonon_coupling_lambda": 0.19, "transport_electron_phonon_coupling": 0.23, "phonon_energy_below_which_half_of_the_transport_coupling_lies_meV": 19, "phonon_energy_below_which_half_of_the_resistivity_at_77K_lies_meV": 16}, "structure": {"cell": {"a": 3.901}, "sites": [["Nb", "1a", 0, 0, 0], ["Zn", "3c", 0, 0.5, 0.5]], "relaxed_in": "r²SCAN", "starting_structure": "a measured one from the Crystallography Open Database"}, "ground_state": {"method": "r²SCAN", "program": "dft", "energy_above_hull_meV_per_atom": 0, "magnetic_order": "none"}, "notes_on_the_results": {"notes": ["In μΩ cm, the resistivity is 1207 times the transport coupling, λ_tr, over the square of the plasma energy in eV, times 0.95 for how fully 300 K excites the phonons, and times 0.97 for the rest: the current favours the states that scatter least, and the bands change within kT of the Fermi level. The rise with temperature and the value at 77 K are by Ziman's formula, which at 77 K lay 10 to 80% above the full Boltzmann equation in our tests.", "The mean free path isn't scaled to the converged plasma energy, and its convergence with the mesh for the Fermi surface wasn't checked. With an eighth of the points on the mesh for the Fermi surface, the resistivity comes out 3% higher, and the wire's differs by under 1%. The full mesh's density of states is within 3% of the converged one. The phonons' own mesh wasn't refined. The phonons were calculated directly at none of the wavevectors that would double the primitive cell, so an instability there could be missed."]}, "run_times": {"this_property": ["r²SCAN single point (4 atoms, 128 k-points): 4 s on 4 vCPUs (AMD EPYC).", "r²SCAN relaxation, 2 runs (4 atoms, 2 steps): 6 s (686 k-points) and 11 s (3,456 k-points) on 4 vCPUs (AMD EPYC).", "r²SCAN DFPT electron–phonon coupling with its ground state, Boltzmann resistivity and Eliashberg equations (4 atoms, 9×9×9 k-mesh, 3×3×3 q-mesh, 26×26×26 fine k- and q-mesh): 9.6 min on 16 vCPUs (AMD EPYC).", "Together these used 2.6 vCPU-hours."]}}